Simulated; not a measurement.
{"formula": "Y5Sb4Te", "space_group": "Immm", "property": "orbital make-up of the electronic states", "method": {"name": "r²SCAN+rVV10, with Löwdin's projections of the states", "program": "our DFT code", "known_error": "In our tests on 61 crystals, our DFT code and VASP agreed within 0.05 eV on a centre and 1 point on a share nine times in ten, but another choice of orbitals often changes a share by 10 to 60% of itself, and typically moves a centre by 0.1 eV, or by 0.3 for an early metal's d and 0.7 for a metal's p."}, "notes": ["Our DFT code projects the states on free atoms' orbitals, made orthogonal by Löwdin's method, and our own script averages over energy, so counts and shares are approximate.", "A shell's centre is the mean energy of the middle 80% of its filled states, over all its element's atoms, and its marks are the means around their 10% and 90% points. Its count includes its share of the bonds, so a formally empty shell has one too.", "Energies are from the Fermi level, and states are counted down to −17 eV. A shell may have gaps between its marks, so its centre is a mean and needn't be a level. Weight in a distant band can pull a mark far out, and the centre too.", "Densities of states are of both spins, and are converged to about 5%, except beside narrow peaks and in dips. Those at the Fermi level are averaged over about 0.1 eV, so beside a steep edge they take in its tail.", "The rest of the states lies in shells that aren't named, such as most elements' outer s, or in no orbital, as between the atoms. Most metals' empty p shells aren't projected on, so their neighbours' counts and shares take in part of that weight.", "The d shell of Y is wide enough to take in part of the neighbours' states, so its weight in the filled states and at the Fermi level can be too high.", "These states are calculated without spin–orbit coupling, which would split Sb 5p and Te 5p."], "values": {"filled_shells": {"Y 4d": {"electrons_per_atom": 2.0, "centre_eV": null, "lower_mark_eV": null, "upper_mark_eV": -1.1}, "Sb 5s": {"electrons_per_atom": 1.5, "centre_eV": -9.64, "lower_mark_eV": -10.1, "upper_mark_eV": -8.9}, "Sb 5p": {"electrons_per_atom": 3.9, "centre_eV": -2.76, "lower_mark_eV": -4.2, "upper_mark_eV": -1.7}, "Te 5s": {"electrons_per_atom": 1.6, "centre_eV": -12.58, "lower_mark_eV": -12.8, "upper_mark_eV": -12.1}, "Te 5p": {"electrons_per_atom": 4.6, "centre_eV": -4.25, "lower_mark_eV": -5.1, "upper_mark_eV": -2.8}}, "states_at_the_fermi_level_per_eV_per_atom": 0.21, "mean_states_per_eV_per_atom_in_ranges_from_the_fermi_level": {"−1.5 to 0 eV": 0.14, "−0.3 to 0 eV": 0.18, "0 to 0.3 eV": 0.25, "0 to 1.5 eV": 0.52}, "shares_at_the_fermi_level_percent": {"Y 4d": 81, "Sb 5p": 12, "Te 5p": 2, "the rest": 5}, "states_at_the_fermi_level_per_eV_per_atom_of_its_element": {"Y 4d": 0.34, "Sb 5s": 0.002, "Sb 5p": 0.064, "Te 5s": 0.002, "Te 5p": 0.041}}, "structure": {"cell": {"a": 4.369, "b": 6.173, "c": 21.838}, "sites": [["Y", "2a", 0, 0, 0], ["Y", "4i", 0, 0, 0.1994], ["Y", "4i", 0, 0, 0.3955], ["Sb", "4j", 0.5, 0, 0.0989], ["Sb", "4j", 0.5, 0, 0.2993], ["Te", "2d", 0.5, 0, 0.5]], "relaxed_in": "r²SCAN+rVV10", "starting_structure": "a calculated one from the Alexandria database"}, "ground_state": {"method": "r²SCAN+rVV10", "program": "our DFT code", "energy_above_hull_meV_per_atom": 3, "magnetic_order": "none"}, "notes_on_the_results": {"notes": ["Part of Y 4d lies far down, among the s bands, which pull its lower mark down to −8.1 eV, and can pull its centre too, which comes out at −3.12 eV, so neither is given as a value.", "Within 1.5 eV of the Fermi level the density of states, per eV and atom and averaged over about 0.1 eV, is highest (0.91) at the upper end of that range. Within 1.5 eV of the Fermi level it is lowest (0.083) at −0.85 eV."]}, "run_times": {"this_property": ["Our DFT code, r²SCAN+rVV10 single point with density of states (10 atoms, 8×8×8 k-mesh, 15×15×15 k-mesh for the density of states): 77 s on 16 vCPUs (AMD EPYC)."]}}